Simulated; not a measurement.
{"formula": "PtInGa3", "space_group": "P2_1/m", "property": "orbital make-up of the electronic states", "method": {"name": "r²SCAN, with Löwdin's projections of the states", "program": "our DFT code", "known_error": "In our tests on 61 crystals, our DFT code and VASP agreed within 0.05 eV on a centre and 1 point on a share nine times in ten, but another choice of orbitals often changes a share by 10 to 60% of itself, and typically moves a centre by 0.1 eV, or by 0.3 for an early metal's d and 0.7 for a metal's p."}, "notes": ["Our DFT code projects the states on free atoms' orbitals, made orthogonal by Löwdin's method, and our own script averages over energy, so counts and shares are approximate.", "A shell's centre is the mean energy of the middle 80% of its filled states, over all its element's atoms, and its marks are the means around their 10% and 90% points. Its count includes its share of the bonds, so a formally empty shell has one too.", "Energies are from the Fermi level, and states are counted down to −12 eV, or −17 for In 5s, In 5p, Ga 4s and Ga 4p. A shell may have gaps between its marks, so its centre is a mean and needn't be a level. Weight in a distant band can pull a mark far out, and the centre too.", "Densities of states are of both spins, and are converged to about 5%, except beside narrow peaks and in dips. Those at the Fermi level are averaged over about 0.1 eV, so beside a steep edge they take in its tail.", "The rest of the states lies in shells that aren't named, such as most elements' outer s, or in no orbital, as between the atoms. Most metals' empty p shells aren't projected on, so their neighbours' counts and shares take in part of that weight.", "These states are calculated without spin–orbit coupling, which would split In 5p and Pt 5d."], "values": {"filled_shells": {"Pt 5d": {"electrons_per_atom": 8.9, "centre_eV": -4.25, "lower_mark_eV": -6.1, "upper_mark_eV": -2.3}, "In 5s": {"electrons_per_atom": 1.2, "centre_eV": -4.95, "lower_mark_eV": -8.9, "upper_mark_eV": -1.1}, "In 5p": {"electrons_per_atom": 1.7, "centre_eV": -3.97, "lower_mark_eV": -9.2, "upper_mark_eV": -0.6}, "Ga 4s": {"electrons_per_atom": 1.1, "centre_eV": -6.4, "lower_mark_eV": -10.2, "upper_mark_eV": -1.3}, "Ga 4p": {"electrons_per_atom": 2.0, "centre_eV": -4.3, "lower_mark_eV": -9.0, "upper_mark_eV": -0.8}}, "states_at_the_fermi_level_per_eV_per_atom": 0.27, "mean_states_per_eV_per_atom_in_ranges_from_the_fermi_level": {"−1.5 to 0 eV": 0.36, "−0.3 to 0 eV": 0.29, "0 to 0.3 eV": 0.27, "0 to 1.5 eV": 0.33}, "shares_at_the_fermi_level_percent": {"Ga 4p": 40, "Ga 4s": 19, "In 5p": 17, "Pt 5d": 11, "In 5s": 7, "the rest": 5}, "states_at_the_fermi_level_per_eV_per_atom_of_its_element": {"Pt 5d": 0.16, "In 5s": 0.093, "In 5p": 0.24, "Ga 4s": 0.086, "Ga 4p": 0.18}}, "structure": {"cell": {"a": 6.339, "b": 3.853, "c": 7.995, "beta": 110.36}, "sites": [["Pt", "2e", 0.0044, 0.25, 0.2524], ["In", "2e", 0.3469, 0.25, 0.8448], ["Ga", "2e", 0.4253, 0.25, 0.3459], ["Ga", "2e", 0.8336, 0.25, 0.9033], ["Ga", "2e", 0.8499, 0.25, 0.5153]], "relaxed_in": "r²SCAN", "starting_structure": "a calculated one from the Alexandria database"}, "ground_state": {"method": "r²SCAN", "program": "our DFT code", "energy_above_hull_meV_per_atom": 65, "magnetic_order": "none"}, "notes_on_the_results": {"notes": ["Within 1.5 eV of the Fermi level the density of states, per eV and atom and averaged over about 0.1 eV, is highest (0.41) at +1.30 eV. Within 1.5 eV of the Fermi level it is lowest (0.23) at +0.40 eV."]}, "run_times": {"this_property": ["Our DFT code, r²SCAN single point with density of states (10 atoms, 270 k-points, 1,683-point k-mesh for the density of states): 37 s on 16 vCPUs (AMD EPYC)."]}}